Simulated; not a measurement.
{"formula": "Pd2Pt8Sb", "space_group": "C2/m", "property": "relaxed structure and formation energy", "method": {"name": "r²SCAN", "program": "our DFT code", "known_error": "On alloys and other crystals with few anions or none in our tests, it missed measured formation enthalpies by 0.05 eV per atom and volumes by 1.5% on average. Its competing phases and elements may have used any of our builds. Put on one zero, their energies agreed within 0.13 meV per atom in nine of ten, but about one magnetic run in fifty ended in another state."}, "notes": ["A learned potential took the relaxation's first steps, and DFT finished it. No distortion of lower symmetry was looked for, except any that an order of spins or orbitals brings, so the crystal may be unstable against one.", "The values with spin–orbit coupling rest on a further run, with no atom moved. All the others leave it out. In our tests on six compounds, our DFT code and VASP differed by 0.01 eV per atom on average in the coupling's effect on the formation energy.", "The hull is built from a list of measured and predicted phases of these elements, in the same method. Most of those were relaxed by a learned potential and then loosely by DFT, which in a few left the potential's cell as it was.", "In our tests the cohesive energies of 22 transition metals missed by 0.4 eV per atom on average, and a compound carries its elements' errors in proportion.", "The states at the Fermi level are averaged over about 0.1 eV.", "A label such as Pt1 counts that element's sites, in the structure's order.", "The formation energy is relative to fcc Pd (ferromagnetic in r²SCAN, unlike the real metal; the moments lower that metal by about 10 meV per Pd atom), fcc Pt and rhombohedral Sb.", "Our list of phases has no other structure of this formula, so none was compared."], "values": {"formation_energy_eV_per_atom": -0.079, "energy_above_hull_meV_per_atom": 57, "cohesive_energy_eV_per_atom": 5.19, "band_gap_eV": 0.0, "states_at_fermi_level_per_eV_per_atom": 1.18, "unenhanced_sommerfeld_coefficient_mJ_per_K2_per_mol_of_atoms": 2.78, "density_g_per_cm3": 18.3, "volume_Å3_per_atom": 15.63, "magnetic_order": "none", "formation_energy_with_spin_orbit_eV_per_atom": -0.067, "band_gap_with_spin_orbit_eV": 0.0, "states_at_fermi_level_with_spin_orbit_per_eV_per_atom": 1.1, "dimensions_of_bonding": 3, "is_polar": false, "nearest_neighbours_Å": {"Pd–Pt": 2.75, "Pt–Pt": 2.75, "Pt–Sb": 2.76}, "neighbours": {"Pd": "10 Pt at 2.75 to 2.83 Å and 2 Pd at 2.80 Å [cuboctahedron]", "Pt1": "1 Sb at 2.76 Å, 8 Pt (2 at 2.78, 4 at 2.81 and 2 at 2.85 Å) and 3 Pd (1 at 2.79 and 2 at 2.80 Å) [cuboctahedron]", "Pt2": "8 Pt at 2.79 to 2.85 Å, 1 Sb at 2.80 Å and 3 Pd (1 at 2.81 and 2 at 2.82 Å) [cuboctahedron]", "Pt3": "3 Pd (1 at 2.78 and 2 at 2.83 Å), 7 Pt at 2.78 to 2.85 Å and 2 Sb at 2.81 Å [cuboctahedron]", "Pt4": "1 Pd at 2.75 Å, 9 Pt at 2.75 to 2.85 Å and 2 Sb at 2.84 Å [cuboctahedron]", "Sb": "12 Pt at 2.76 to 2.84 Å [cuboctahedron]"}, "shortest_distances_of_other_pairs_Å": {"Pd–Sb": 3.98, "Sb–Sb": 3.99}, "lowest_mixture_of_other_formulas": [{"formula": "Pt", "share_of_atoms": 0.67}, {"formula": "Pd8Sb3", "space_group": "R-3c", "share_of_atoms": 0.25, "formation_energy_eV_per_atom": -0.45, "structure_is_from": "the Materials Project"}, {"formula": "Pt5Sb2", "space_group": "Cmcm", "share_of_atoms": 0.08, "formation_energy_eV_per_atom": -0.302, "structure_is_by_analogy": true}], "energy_above_that_mixture_meV_per_atom": 57}, "structure": {"cell": {"a": 14.278, "b": 3.992, "c": 6.254, "beta": 105.25}, "sites": [["Pd", "4i", 0.2743, 0, 0.3666], ["Pt", "4i", 0.091, 0, 0.447], ["Pt", "4i", 0.1824, 0, 0.9106], ["Pt", "4i", 0.3632, 0, 0.819], ["Pt", "4i", 0.4526, 0, 0.2776], ["Sb", "2a", 0, 0, 0]], "relaxed_in": "r²SCAN", "before_relaxation": {"source": "a calculated one from the Alexandria database", "space_group": "C2/m", "cell": {"a": 14.408, "b": 4.022, "c": 6.301, "beta": 105.12}, "sites": [["Pd", "4i", 0.2743, 0, 0.3662], ["Pt", "4i", 0.0912, 0, 0.4485], ["Pt", "4i", 0.1826, 0, 0.9105], ["Pt", "4i", 0.363, 0, 0.8188], ["Pt", "4i", 0.453, 0, 0.2771], ["Sb", "2a", 0, 0, 0]]}}, "notes_on_the_results": {"notes": ["No lower state came from starting with parallel or opposed spins."]}, "run_times": {"relaxation_and_ground_state": ["The learned potential PET-MAD, first guess at the structure, which DFT may not use (11 atoms): 19 s on 4 vCPUs (AMD EPYC).", "Our DFT code, r²SCAN single point, 2 runs (11 atoms): 12 s (200 k-points, light settings) and 51 s (72 k-points, spin-polarised) on 4 vCPUs (Intel Xeon).", "Our DFT code, r²SCAN single point, 20 runs (11 atoms): from 9 s to 16 s (both of those: 200 k-points, spin-polarised, light settings) on 16 vCPUs, summing to 4.2 min.", "Our DFT code, r²SCAN relaxation, 2 runs (11 atoms): 11 s (225 k-points, 6 steps) and 26 s (600 k-points, 4 steps) on 16 vCPUs (AMD EPYC).", "Our DFT code, r²SCAN single point with band energies (11 atoms, 280 k-points, bands at 348 k-points): 17 s on 16 vCPUs (AMD EPYC).", "Our DFT code, r²SCAN single point with density of states (11 atoms, 135 k-points, 1,080-point k-mesh for the density of states): 14 s on 16 vCPUs (AMD EPYC).", "Our DFT code, r²SCAN+SOC single point with density of states (11 atoms, 135 k-points, 1,080-point k-mesh for the density of states): 1.8 min on 16 vCPUs (Intel Xeon).", "Together these used 2.0 vCPU-hours."]}}